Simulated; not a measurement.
{"formula": "NbN", "space_group": "P6_3/mmc", "property": "optical response and colour of a metal", "method": {"name": "r²SCAN", "program": "dft", "known_error": "In our tests on 21 metals, its reflectance near 633 nm missed the measured one by 4 percentage points in the median, but by 19 to 28 in copper, TiN and AuAl₂, and in an earlier test by 38 in VN."}, "notes": ["The spectrum is that of independent particles, without local fields or spin–orbit coupling. The free electrons' damping isn't calculated, but taken as 0.1 eV. The transitions between bands are smeared by 0.1 eV, and their lifetimes, which would smooth peaks and dips, are left out.", "A reflectance is a flat surface's at normal incidence, and the colour is that of its mirror reflection in daylight. They and ε are means over polarisations. The film is free-standing and has that mean ε, and the sunlight is AM1.5G. The sphere is far smaller than the wavelength, and a value for a range is a mean over photon energy. The dip is the lowest clear local minimum from 390 to 750 nm, and its place is only rough.", "The lowest plasmon is taken as the first energy at which ε₁ rises through zero with an ε₂ under 2, or under 5 if that zero is sharp. The strongest peak of energy loss can lie far higher. Over 8 eV ε₁ often grazes zero, so the plasmon can be many eV wide, and another zero could have counted. Its energy hasn't been tested against measurement.", "The remaining notes are on the crystal's structure and ground state.", "A crystal with this formula and space group has been made, but this one began from another, predicted structure, and needn't have the same arrangement of atoms."], "values": {"unscreened_plasma_energy_of_free_electrons_eV": 2.44, "polarisation_of_plasmon_and_onset": "none, as they are those of the mean ε", "lowest_plasmon_eV": 14.83, "interband_onset_eV": null, "reflectance_percent": {"450 nm": 43, "550 nm": 50, "633 nm": 48, "650 nm": 47}, "permittivity_at_633_nm": {"ε1": 25, "ε2": 15}, "dip_in_reflectance": {"wavelength_nm": 440, "reflectance_percent": 42}, "interband_ε2": {"0.5 eV": 2.7, "0.75 eV": 2.7, "1 eV": 4.3, "1.25 eV": 7.0, "1.5 eV": 7.5, "2 eV": 17, "3 eV": 16, "5 eV": 9.2}, "colour_CIELAB": {"L*": 76, "a*": -5, "b*": 6, "C*": 8}, "sunlight_absorbed_by_an_opaque_piece_percent": 56, "daylight_through_a_10_nm_film_percent": 19, "width_of_hyperbolic_range_eV": 0.0, "absorption_of_a_small_sphere_in_water_um2_per_um3": {"400 to 700 nm": 6.9, "700 to 1350 nm": 1.7}, "mean_interband_ε2_from_800_to_2500_nm": 5.0}, "measured": ["Measured on NbN (Fm-3m): plasma energy 8.89 eV (film, Drude-Lorentz fit to a published dielectric function).", "Measured on NbN (Fm-3m): plasma energy 7.17 eV (film, 295 K, Drude-Lorentz fit to published optical spectra).", "Measured on NbN (Fm-3m): plasma energy 9.15 eV (film, Drude-Lorentz fit to a published dielectric function)."], "structure": {"cell": {"a": 2.964, "c": 11.308}, "sites": [["Nb", "4f", "1/3", "2/3", 0.1236], ["N", "2a", 0, 0, 0], ["N", "2b", 0, 0, 0.25]], "relaxed_in": "r²SCAN", "starting_structure": "a calculated one from the Open Quantum Materials Database"}, "ground_state": {"method": "r²SCAN", "program": "dft", "energy_above_hull_meV_per_atom": 0, "magnetic_order": "none"}, "notes_on_the_results": {"notes": ["The free electrons' plasma energy is 2.44 eV (2.5 across c and 2.4 along c). The mean ε₁ first rises through zero at 0.51 eV, but with an ε₂ of 6.9 that is too damped to count as a plasmon. The lowest zero that is sharp, or has little loss, is the plasmon at 14.83 eV. By axis, the lowest plasmons are: none under 8 eV (a zero at 0.49 eV is too damped) across c and 0.57 eV along c.", "Up to 8 eV, the mean ε₂ of the transitions between bands has local peaks of 24 at 2.4 eV and 22 at 3.8 eV. It is already over 1 at 0.3 eV, the lowest energy that is looked at, so no onset is given. A clear window, in which it stays under 1 just above the plasmon, is looked for only where the plasmon lies under 5 eV.", "At 633 nm, by axis, ε is 28 + 21i across c and 19 + 3.6i along c. Depending on the polarisation, it reflects 53% across c and 40% along c, a contrast of 13 points.", "Between 0.5 and 5 eV, a small sphere of it in water absorbs with its most prominent peak at 0.53 eV, where its cross-section for each volume is 7.3 μm² per μm³ and ε is −3.0 + 4.0i for the polarisation that absorbs most. By 5 eV that cross-section has risen further, to 39. The sphere's plasmon needs ε₁ near −3.5 and a small ε₂.", "From 3.86 eV to 5.25 eV, ε₁ is negative for one polarisation and positive for another, and that is the widest of several such stretches. But to count as hyperbolic it has to be larger in size than ε₂ in both, and no such range is 0.05 eV wide. Within that stretch it comes nearest at 4.24 eV, where ε is −4.8 + 15i across c and 7.7 + 8.5i along c."]}, "run_times": {"this_property": ["r²SCAN single point with independent-particle optics (8 atoms, 900 k-points, 88 bands, k·p interpolation between the k-points): 57 s on 4 vCPUs (Intel Xeon)."]}}